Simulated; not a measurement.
{"formula": "C10H16Cl6", "space_group": "C2/c", "property": "effective masses", "method": {"name": "r²SCAN+rVV10 without spin–orbit coupling or phonons, as the bare bands' conductivity masses, averaged over each edge's carriers at 300 K", "program": "The DFT code and BoltzTraP2 26.3.1", "known_error": "We have no test on crystals of molecules, whose masses depend strongly on the functional, and whose real carriers often hop as small polarons."}, "notes": ["A carrier's mass is the harmonic mean over directions.", "The distance to the next band is the least at one k-point, among the states within 0.1 eV of the edge.", "Values are capped at 50 mₑ. A heavier mass is only rough, and the interpolation's noise can make it far too light.", "Coordinates of k are in the reciprocal axes of the conventional cell.", "The remaining notes are on the crystal's structure and ground state.", "In a crystal of molecules, the gap in r²SCAN+rVV10 was typically 35 to 45% narrower than by G₀W₀ in our tests."], "values": {"electron_mass_mₑ": 2.7, "electron_masses_by_direction_mₑ": {"along b": 1.5, "along a": 2.2, "normal to the ab plane": "over 50"}, "electron_density_of_states_mass_mₑ": 2.9, "effective_density_of_conduction_states_at_300_K_per_cm3": 1.2e+20, "conduction_bottom_at": "zone-boundary point k = (1, 0, 0)", "distance_to_the_next_conduction_band_eV": 0.0, "hole_mass_mₑ": 2.3, "hole_masses_by_direction_mₑ": {"along b": 1.2, "along a": 2.1, "along c": "over 50"}, "hole_density_of_states_mass_mₑ": 4.3, "effective_density_of_valence_states_at_300_K_per_cm3": 2.2e+20, "valence_top_at": "zone-boundary point k = (0.5, 0.5, −0.5)", "distance_to_the_next_valence_band_eV": 0.0}, "structure": {"cell": {"a": 10.676, "b": 4.984, "c": 26.63, "beta": 91.07}, "sites": [["C", "8f", -0.0025, 0.1923, 0.085], ["C", "8f", 0.0248, 0.0821, 0.3227], ["C", "8f", 0.0426, 0.0584, 0.2276], ["C", "8f", 0.064, 0.1413, 0.1348], ["C", "8f", 0.083, 0.2297, 0.0411], ["H", "8f", 0.0307, 0.267, 0.0063], ["H", "8f", 0.0654, 0.0259, 0.4243], ["H", "8f", 0.0795, 0.0993, 0.8305], ["H", "8f", 0.0912, 0.2484, 0.3191], ["H", "8f", 0.1062, 0.2283, 0.2328], ["H", "8f", 0.1233, 0.3139, 0.1443], ["H", "8f", 0.1262, -0.0304, 0.129], ["H", "8f", 0.142, 0.0527, 0.0371], ["Cl", "8f", 0.1063, 0.4819, 0.4108], ["Cl", "8f", 0.1455, 0.2325, 0.7289], ["Cl", "8f", 0.1875, 0.4906, 0.5495]], "relaxed_in": "r²SCAN+rVV10", "starting_structure": "a measured one from the Crystallography Open Database"}, "ground_state": {"method": "r²SCAN+rVV10", "program": "dft", "energy_above_hull_meV_per_atom": 72, "magnetic_order": "none"}, "notes_on_the_results": {"notes": ["Electrons, whose edge lies at the zone-boundary point k = (1, 0, 0): 1.52 mₑ along b, 2.24 along a and 110 normal to the ab plane, with a harmonic mean of 2.69. Their density-of-states mass, with all bands and valleys, is 2.87 mₑ. At the edge's own wavevector, the next band lies 0.01 eV higher. Among the states within 0.1 eV of the edge, that vertical distance falls to zero.", "Holes, whose edge lies at the zone-boundary point k = (0.5, 0.5, −0.5): 1.21 mₑ along b, 2.07 along a and 3400 along c, with a harmonic mean of 2.29. Their density-of-states mass, with all bands and valleys, is 4.28 mₑ. At the edge's own wavevector, the next band lies 0.01 eV lower. Among the states within 0.1 eV of the edge, that vertical distance falls to zero."]}, "run_times": {"this_property": ["r²SCAN+rVV10 single point with band energies, 6 runs (64 atoms, 25 k-points): from 9 s (bands at 28 k-points) to 2.1 min (bands at 320 k-points) on 16 vCPUs, summing to 5.5 min.", "BoltzTraP2, band interpolation and Boltzmann transport (64 atoms, 20 bands, 366 irreducible k-points): 8 s on 4 vCPUs (AMD EPYC).", "Together these used 89 vCPU-minutes."]}}